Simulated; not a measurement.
{"formula": "Be4H7Cl", "space_group": "Pmn2_1", "property": "electric field gradients and quadrupole couplings", "method": {"name": "r²SCAN", "program": "dft", "known_error": "In our tests on 74 crystals, 83 quadrupole couplings of various elements lay typically 10% from the measured ones, and within 25% four times in five, though small ones can be far off."}, "notes": ["The gradients are for atoms at rest. Vzz is the tensor's principal value of largest size. A coupling is the size of eQVzz/h, for the isotope's tabulated quadrupole moment Q (Stone, IAEA, INDC(NDS)-0833, 2021). A site's number counts its element's sites in the structure's order.", "Our tests had no ²H.", "The remaining notes are on the crystal's structure and ground state.", "The gap in r²SCAN is typically 20 to 30% too narrow, by our tests."], "caution": "Some of these results are doubtful; see the notes after them.", "values": {"sites": {"Be1": {"Vzz_1e21_V_per_m2": 0.32, "asymmetry": 0.24, "isotope": "9Be", "quadrupole_coupling_size_MHz": 0.413, "highest_NQR_line_MHz": 0.208}, "Be2": {"Vzz_1e21_V_per_m2": 0.057, "asymmetry": 0.38, "isotope": "9Be", "quadrupole_coupling_size_MHz": 0.073, "highest_NQR_line_MHz": 0.037}, "H1": {"Vzz_1e21_V_per_m2": -0.81, "asymmetry": 0.83, "isotope": "2H", "quadrupole_coupling_size_MHz": 0.056, "highest_NQR_line_MHz": 0.054}, "H2": {"Vzz_1e21_V_per_m2": 1.84, "asymmetry": 0.11, "isotope": "2H", "quadrupole_coupling_size_MHz": 0.127, "highest_NQR_line_MHz": 0.099}, "H3": {"Vzz_1e21_V_per_m2": 1.57, "asymmetry": 0.26, "isotope": "2H", "quadrupole_coupling_size_MHz": 0.108, "highest_NQR_line_MHz": 0.088}, "H4": {"Vzz_1e21_V_per_m2": 1.55, "asymmetry": 0.23, "isotope": "2H", "quadrupole_coupling_size_MHz": 0.107, "highest_NQR_line_MHz": 0.087}, "Cl": {"Vzz_1e21_V_per_m2": -10.4, "asymmetry": 0.48, "Vzz_axis": "at 90° to its shortest bond (to Be)", "isotope": "35Cl", "quadrupole_coupling_size_MHz": 20.6, "highest_NQR_line_MHz": 10.7}}}, "structure": {"cell": {"a": 11.802, "b": 4.658, "c": 4.25}, "sites": [["Be", "4b", 0.0934, 0.0046, 0], ["Be", "4b", 0.2468, 0.6669, 0.2916], ["H", "2a", 0, 0.8613, 0.838], ["H", "4b", 0.1437, 0.8002, 0.2046], ["H", "4b", 0.1643, 0.1274, 0.7657], ["H", "4b", 0.2234, 0.5807, 0.6094], ["Cl", "2a", 0, 0.2842, 0.2526]], "relaxed_in": "r²SCAN", "starting_structure": "a calculated one from the Alexandria database"}, "ground_state": {"method": "r²SCAN", "program": "dft", "energy_above_hull_meV_per_atom": 29, "magnetic_order": "none"}, "notes_on_the_results": {"notes": ["By Löwdin's projections, Cl's p orbital along the axis of Vzz holds 1.88 electrons, and the two across it 1.69 each on average. These counts move charge from anions to cations, so they compare only between sites with like neighbours, and to about 0.03 electron. In our tests an imbalance of under 0.2 electron followed the gradient poorly.", "Where the asymmetry is near 1, Vzz's sign and axis say little."]}, "run_times": {"this_property": ["r²SCAN single point with electric field gradients (24 atoms, 168 k-points): 17 s on 4 vCPUs (Intel Xeon).", "r²SCAN single point (24 atoms, 168 k-points): 19 s on 4 vCPUs (Intel Xeon).", "Together these used 2.4 vCPU-minutes."]}}